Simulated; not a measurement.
{"formula": "MgVP2O7", "space_group": "P-1", "property": "magnetocrystalline anisotropy and orbital moments", "method": {"name": "r²SCAN with spin–orbit coupling, in the projected form, by second variation", "program": "dft", "known_error": "On insulators with first-row d³ or high-spin d⁵ ions in our tests, it missed the measured anisotropy by up to 0.35 meV per magnetic atom. On eight of those in the DFT code, second variation missed by up to 0.13 meV, which was half of that crystal's measured value, and gave the wrong sign for one with a tiny anisotropy. r²SCAN has no unique form for spins that can tilt. On 60 random magnets with small cells, in the DFT code but with older PAW data and coarser k-meshes, the spin–orbit part in its multicollinear form, which we trust less, differed from the projected form's by a median of 21%, and had the other sign for 6. In the projected form, second variation came within 10% of self-consistent runs for 56 of the 58 of those that had both."}, "notes": ["These values belong to the calculated collinear order, which may well not be the real one, and another order would have others.", "The anisotropy is for 0 K, and includes the dipolar energy. We haven't tested the orbital moments against measurements.", "The remaining notes are on the crystal's structure and ground state.", "In our tests on oxides, the gap in r²SCAN with a U missed measured ones by 0.5 eV on average, and was about as often too wide as too narrow.", "r²SCAN+U can choose the wrong magnetic order, or give one to a crystal that really has none."], "caution": "Some of these results are doubtful; see the notes after them.", "structure": {"cell": {"a": 6.389, "b": 6.489, "c": 6.593, "alpha": 82.26, "beta": 64.42, "gamma": 80.69}, "sites": [["Mg", "2i", 0.2045, 0.1483, 0.3583], ["V", "2i", 0.3886, 0.3323, 0.7288], ["P", "2i", 0.1397, 0.6219, 0.194], ["P", "2i", 0.2678, 0.8409, 0.7448], ["O", "2i", 0.0966, 0.7608, 0.9889], ["O", "2i", 0.1031, 0.9359, 0.6372], ["O", "2i", 0.1083, 0.357, 0.6191], ["O", "2i", 0.2268, 0.3979, 0.1204], ["O", "2i", 0.3059, 0.7312, 0.234], ["O", "2i", 0.425, 0.9909, 0.7539], ["O", "2i", 0.4275, 0.6508, 0.6311]], "relaxed_in": "r²SCAN+U (U = 1 eV on V)", "starting_structure": "a calculated one from the Materials Project"}, "values": {"anisotropy_constant_MJ_per_m3": 0.018, "anisotropy_energy_meV_per_magnetic_atom": 0.014, "easy_axis": "[1 0.11 −0.63]", "hard_axis": "[0.34 −0.20 1]", "direction_is_clear_of_the_known_error": false, "spin_magnetisation_T": 0.29, "orbital_moments_μB": {"spins along [1 0.11 −0.63]": {"V": -0.028}, "spins along [−0.22 1 0.14]": {"V": -0.028}}}, "ground_state": {"method": "r²SCAN+U", "program": "dft", "energy_above_hull_meV_per_atom": 47, "magnetic_order": "ferromagnetic", "kind_of_order_is_decided_in_this_method": false}, "notes_on_the_results": {"notes": ["Spin–orbit coupling is added to the collinear state by second variation. In r²SCAN the spin moments within atomic spheres are V 2.20 μB. This calculation leaves out the U, so its moments and gap differ from the ground state's. Without spin–orbit coupling, and on a rough k-mesh, the gap is about 2.1 eV.", "The easiest direction comes out as [1 0.11 −0.63]. Spins along [−0.22 1 0.14] cost 0.0136 meV per magnetic atom more, and along [0.34 −0.20 1], the hardest, 0.0389. The barrier between the first two is K = 0.0180 MJ/m³. K is less than semilocal functionals usually miss by in an insulator, so which direction is easier isn't settled.", "In meV per magnetic atom, the energy along [−0.22 1 0.14] less that along [1 0.11 −0.63] is made of +0.0124 from spin–orbit coupling in second variation and +0.0012 from the dipolar fields between the atoms (without a sample's shape). Half the change in each element's spin–orbit energy is Mg +0.0000, V +0.0119, P +0.0003, O +0.0002. That splits what two elements cause together equally between them, and would add up to the first part if second order were exact.", "Orbital moments are means over a site's atoms, projected on orthogonalised (Löwdin) atomic orbitals, in second variation, and positive where parallel to the atom's spin.", "The anisotropy field 2|K|/M would be 0.157 T and the hardness 0.52, but no field, magnetic hardness or energy product is given as a value, since K's sign isn't settled.", "The dipolar part is summed over the spin density of the run without spin–orbit coupling. It leaves out each atom's field on itself, taking an atom to be all the points that lie nearest to it. With touching spheres as the atoms, it would be +0.0037 meV per magnetic atom, in place of +0.0012.", "In its projected form, r²SCAN sees the spin density only along the direction that is being tested, so a tilt of the spins away from that direction has no exchange field.", "The finest k-mesh has 384 points, with a smearing of 0.05 eV. The directions are compared by their free energies at that smearing. The PAW data and the cutoff, of 594 eV, are the defaults of the DFT code.", "The remaining notes are on the crystal's structure and ground state.", "Another structure of this formula, one from the Materials Project in space group P2_1/c, lies 37 meV per atom below the crystal.", "The magnetic order is undecided, since the lowest states are too close to rank with confidence.", "The gap depends on the order: in r²SCAN+U and on the same k-points, another state, with opposed spins and no net moment, has a gap that is 0.11 eV wider."]}, "run_times": {"this_property": ["r²SCAN single point (22 atoms, 48 k-points, spin-polarised): 73 s on 4 vCPUs (Intel Xeon).", "NumPy and SciPy, dipolar sum over the spin density: 34 s on 4 vCPUs (Intel Xeon).", "r²SCAN single point with force-theorem magnetic anisotropy, continued from the converged state (22 atoms, 48 k-points, 384-point k-mesh for the non-self-consistent bands, spin-polarised): 11 min on 4 vCPUs (Intel Xeon).", "Together these used 49 vCPU-minutes."]}}